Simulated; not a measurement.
{"formula": "Ni4PdPt", "space_group": "C2/m", "property": "magnetic ground state among collinear orders", "method": {"name": "r²SCAN", "program": "dft", "known_error": "On metals of V to Ni other than oxides and halides in our tests, it told rightly whether a magnet has a net moment or is an antiferromagnet in 82 of 96, made strong magnets' net moments 14% too large on average, and gave moments to 13 of 22 that have no magnetic order. Its competing phases and elements may have used any of our builds. Put on one zero, their energies agreed within 0.13 meV per atom in nine of ten, but about one magnetic run in fifty ended in another state."}, "notes": ["The moments are spins alone, and a site's is that within a sphere whose radius is about 0.4 of its atom's shortest bond.", "A label such as Ni1 counts that element's sites, in the structure's order.", "The values with spin–orbit coupling rest on a further run, with no atom moved and the spins started along c. All the others leave it out.", "Moments that are too large can reverse the polarisation's sign, as they do in iron.", "In our tests r²SCAN made most magnetic metals' net moments too large, a few by over half. A weak moment can be several times too large, and even a large one may not be real."], "caution": "Some of these results are doubtful; see the notes after them.", "structure": {"cell": {"a": 4.431, "b": 7.8, "c": 4.434, "beta": 106.73}, "sites": [["Ni", "4g", 0, 0.3293, 0], ["Ni", "4h", 0, 0.1734, 0.5], ["Pd", "2a", 0, 0, 0], ["Pt", "2d", 0, 0.5, 0.5]], "relaxed_in": "r²SCAN", "starting_structure": "a calculated one from the Alexandria database"}, "values": {"magnetic_order": "ferromagnetic", "kind_of_order_is_decided_in_this_method": true, "net_moment_μB_per_formula_unit": 3.93, "magnetisation_T": 0.62, "site_moments_μB": {"Ni1": 0.92, "Ni2": 0.88, "Pd": 0.3, "Pt": 0.37}, "spin_polarisation_at_fermi_level_percent": -77, "with_spin_orbit": {"sizes_of_spin_moments_μB": {"Ni": 0.9, "Pd": 0.31, "Pt": 0.38}, "net_spin_moment_μB_per_formula_unit": 3.95}, "without_it_on_the_same_k_points": {"sizes_of_spin_moments_μB": {"Ni": 0.91, "Pd": 0.31, "Pt": 0.38}, "net_spin_moment_μB_per_formula_unit": 4.0}, "list_of_orders": [{"order": "parallel spins", "energy_meV_per_magnetic_atom": 0}, {"order": "spins opposed in none of the Ni2–Ni2 pairs at 2.52 Å, none of the Ni1–Ni2 pairs at 2.53 Å and all of the Ni1–Ni1 pairs at 2.66 Å (no moment on Pt)", "energy_meV_per_magnetic_atom": 58}, {"order": "spins opposed in none of the Ni2–Ni2 pairs at 2.52 Å, half of the Ni1–Ni2 pairs at 2.53 Å and none of the Ni1–Ni1 pairs at 2.66 Å (0.2 μB on Pt)", "energy_meV_per_magnetic_atom": 74}, {"order": "spins opposed in all of the Ni2–Ni2 pairs at 2.52 Å, none of the Ni1–Ni2 pairs at 2.53 Å and none of the Ni1–Ni1 pairs at 2.66 Å (0.7 μB on Ni and 0.1 μB on Pt)", "energy_meV_per_magnetic_atom": 100}]}, "ground_state": {"method": "r²SCAN", "program": "dft", "energy_above_hull_meV_per_atom": 38}, "notes_on_the_results": {"notes": ["By their coarse meshes of k-points, the list's energies can be several meV off.", "The polarisation is averaged over about 0.1 eV, and is negative since it favours the minority spin.", "This is the lowest state found from 28 collinear starts. The list's distances and energies, per Ni, are from rougher runs with fewer k-points, on the structure relaxed from parallel spins. With the two compared states relaxed and with the full k-points, the best other state lies 55 meV per Ni higher. The list leaves out further states, from +84 up."]}}